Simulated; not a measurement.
{"formula": "Rb2LiAlAs2", "space_group": "Ibam", "property": "effective masses", "method": {"name": "r²SCAN+rVV10 without spin–orbit coupling or phonons, as the bare bands' conductivity masses, averaged over each edge's carriers at 300 K", "program": "The DFT code and BoltzTraP2 26.3.1", "known_error": "In our tests against HSE06 with spin–orbit coupling, r²SCAN's mean masses were 8% off for the electrons of 12 semiconductors and 13% off for the holes of nine, which were mostly too light."}, "notes": ["A carrier's mass is the harmonic mean over directions.", "The distance to the next band is the least at one k-point, among the states within 0.1 eV of the edge.", "Coordinates of k are in the reciprocal axes of the conventional cell.", "The remaining notes are on the crystal's structure and ground state.", "The gap in r²SCAN+rVV10 is typically 20 to 30% too narrow, by our tests."], "values": {"electron_mass_mₑ": 0.2, "electron_masses_by_direction_mₑ": {"along b": 0.19, "along c": 0.2, "along a": 0.22}, "electron_density_of_states_mass_mₑ": 0.2, "effective_density_of_conduction_states_at_300_K_per_cm3": 2.2e+18, "conduction_bottom_at": "Γ", "distance_to_the_next_conduction_band_eV": 0.29, "hole_mass_mₑ": 1.9, "hole_masses_by_direction_mₑ": {"along c": 1.1, "along a": 1.5, "along b": 31}, "hole_density_of_states_mass_mₑ": 3.8, "effective_density_of_valence_states_at_300_K_per_cm3": 1.9e+20, "valence_top_at": "near k = (0.42, 0, 0)", "distance_to_the_next_valence_band_eV": 0.26}, "structure": {"cell": {"a": 6.391, "b": 15.625, "c": 6.325}, "sites": [["Rb", "8j", 0.2265, 0.1746, 0], ["Li", "4a", 0, 0, 0.25], ["Al", "4b", 0.5, 0, 0.25], ["As", "8j", 0.2222, 0.4135, 0]], "relaxed_in": "r²SCAN+rVV10", "starting_structure": "a calculated one, made by putting other elements into a structure from the Materials Project or the Crystallography Open Database and relaxing it with the learned potential PET-OMat"}, "ground_state": {"method": "r²SCAN+rVV10", "program": "dft", "energy_above_hull_meV_per_atom": 0, "magnetic_order": "none"}, "run_times": {"this_property": ["r²SCAN+rVV10 single point with band energies, 2 runs (12 atoms, 32 k-points): 9 s (bands at 1 k-point) and 17 s (bands at 34 k-points) on 4 vCPUs (Intel Xeon).", "r²SCAN+rVV10 single point with band energies, 5 runs (12 atoms, 32 k-points): from 7 s (bands at 127 k-points) to 16 s (bands at 216 k-points) on 16 vCPUs, summing to 61 s.", "BoltzTraP2, band interpolation and Boltzmann transport (12 atoms, 4 bands, 591 irreducible k-points): 11 s on 4 vCPUs (AMD EPYC).", "Together these used 19 vCPU-minutes."]}}